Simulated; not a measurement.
{"formula": "K2Be(SeO4)2·2H2O", "space_group": "P2_1/c", "property": "band gap", "method": {"name": "HSE06, without phonons or spin–orbit coupling, but for the values that name the coupling", "program": "dft"}, "structure": {"cell": {"a": 11.452, "b": 11.88, "c": 7.464, "beta": 96.27}, "sites": [["K", "4e", 0.0929, 0.2429, 0.4782], ["K", "4e", 0.3876, 0.099, 0.8313], ["Be", "4e", 0.2338, 0.5864, 0.9122], ["H", "4e", 0.0998, 0.5118, 0.6999], ["H", "4e", 0.1943, 0.5824, 0.6008], ["H", "4e", 0.2915, 0.7291, 0.3917], ["H", "4e", 0.4027, 0.6889, 0.955], ["Se", "4e", 0.1233, 0.5518, 0.2479], ["Se", "4e", 0.3698, 0.1119, 0.3397], ["O", "4e", 0.0028, 0.0962, 0.193], ["O", "4e", 0.1291, 0.0848, 0.7415], ["O", "4e", 0.1326, 0.6099, 0.0465], ["O", "4e", 0.1581, 0.5736, 0.7145], ["O", "4e", 0.234, 0.5976, 0.3901], ["O", "4e", 0.2634, 0.1913, 0.2458], ["O", "4e", 0.3117, 0.0208, 0.4793], ["O", "4e", 0.3204, 0.6928, 0.8969], ["O", "4e", 0.4347, 0.0423, 0.1914], ["O", "4e", 0.4584, 0.1904, 0.4754]], "relaxed_in": "r²SCAN", "starting_structure": "a calculated one from the Materials Project"}, "values": {"band_gap_eV": 6.01, "gap_type": "direct", "valence_top_at": "Γ", "conduction_bottom_at": "Γ", "least_direct_gap_eV": 6.01, "band_gap_with_spin_orbit_eV": 6.01}, "ground_state": {"method": "r²SCAN", "program": "dft", "energy_above_hull_meV_per_atom": 0, "band_gap_eV": 4.71, "magnetic_order": "none"}, "notes_on_the_results": {"notes": ["Spin–orbit coupling doesn't change the gap in r²SCAN on this structure, and so is taken not to change HSE06's."], "on_the_method": {"known_error": "In our tests on 19 crystals other than halides to which it gave over 6 eV, HSE06 missed the measured gap, mostly an edge of absorption, by 0.65 eV on average, and was usually too narrow."}}, "run_times": {"this_property": ["HSE06 single point with band energies (76 atoms, 6 k-points, bands at 7 k-points): 68 s on 32 vCPUs (Intel Xeon).", "r²SCAN+SOC single point with band energies (76 atoms, 12 k-points, with a search for the band edges over many further k-points): 50 s on 16 vCPUs (AMD EPYC).", "Together these used 50 vCPU-minutes.", "Of these, the runs added for a study of the band edges with spin–orbit coupling (methods run: r²SCAN+SOC) used 13 vCPU-minutes.", "A calculation may also rest on runs that weren't added for it."]}}